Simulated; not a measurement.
{"formula": "Ba3GeO", "space_group": "Pnma", "property": "band gap", "method": {"name": "HSE06, without phonons or spin–orbit coupling, but for the values that name the coupling", "program": "dft"}, "structure": {"cell": {"a": 7.582, "b": 10.701, "c": 7.513}, "sites": [["Ba", "4c", 0.0147, 0.25, 0.0733], ["Ba", "8d", 0.2171, 0.0381, 0.7162], ["Ge", "4c", 0.4706, 0.25, 0.9903], ["O", "4a", 0, 0, 0]], "relaxed_in": "r²SCAN+rVV10", "starting_structure": "a calculated one from the Materials Project"}, "values": {"band_gap_eV": 0.59, "gap_type": "direct", "valence_top_at": "Γ", "conduction_bottom_at": "Γ", "least_direct_gap_eV": 0.59, "band_gap_with_spin_orbit_eV": 0.59}, "measured": ["The measured optical gap is 0.58 eV, at an unstated temperature, by diffuse reflectance, on a polycrystal, taken here to be of the form with space group Pnma (He et al., Advanced Science, 2023).", "A measured optical gap includes the effect of vibrations, which usually narrow it, by as much as 1 eV in the widest gaps. The exciton's binding lowers it too, and only some calculations include that. It can lie above a calculated one where the gap is indirect or forbidden, or where it is read from a Tauc plot, which depends on the kind of transition that is assumed.", "Measured: band gap 0.58 eV (orthorhombic inverse perovskite, ceramic, 300 K, diffuse reflectance)."], "ground_state": {"method": "r²SCAN+rVV10", "program": "dft", "energy_above_hull_meV_per_atom": 0, "band_gap_eV": 0.44, "magnetic_order": "none"}, "notes_on_the_results": {"notes": ["Spin–orbit coupling doesn't change the gap in r²SCAN on this structure, and so is taken not to change HSE06's."], "on_the_method": {"known_error": "In our tests on 27 semiconductors to which it gave under 1 eV, HSE06 missed the measured gap by 0.2 eV on average."}}, "run_times": {"this_property": ["HSE06 single point with band energies (20 atoms, 24 k-points, bands at 1 k-point): 2.2 min on 32 vCPUs (AMD EPYC).", "r²SCAN single point, 2 runs (20 atoms): 14 s (3×3×3 k-mesh) and 22 s (72 k-points) on 4 vCPUs (AMD EPYC).", "r²SCAN single point with band energies (20 atoms, 36 k-points, bands at 72 k-points): 30 s on 16 vCPUs (AMD EPYC).", "r²SCAN single point with band energies, 2 runs (20 atoms, 36 k-points): 24 s (bands at 4 k-points) and 26 s (bands at 7 k-points) on 4 vCPUs (AMD EPYC).", "r²SCAN+SOC single point with band energies (20 atoms, 24 k-points, with a search for the band edges): 24 min on 16 vCPUs (AMD EPYC).", "Together these used 7.8 vCPU-hours.", "Of these, the runs added for a study of the band edges with spin–orbit coupling used 6.7 vCPU-hours."]}}